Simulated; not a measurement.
{"formula": "VO2", "space_group": "C2/c", "property": "phonon spectrum", "method": {"name": "harmonic phonons by finite displacements in r²SCAN+U", "program": "The DFT code for the forces and phonopy 4.13 for the interpolation, with our own scripts for the force constants and sums", "known_error": "In our tests of r²SCAN on magnetic insulators, mostly with a U, the highest optical frequency at Γ, without any longitudinal shift, was typically 1% from the measured one and at worst 35% (17 crystals), and the entropy, which lacks the spins' part, up to 22% too low (4)."}, "notes": ["The force constants are from frozen waves at 8 distinct wavevectors, on a superlattice that is at least 9 Å across.", "Its magnetic state has less symmetry than its space group, as has any distortion that comes with it, which can split modes, and where it makes two kinds of one named point, the softer is listed.", "The LO–TO splitting is from Born charges and ε∞ found by perturbation theory with PBEsol+U, on the crystal as relaxed in PBEsol+U, with a U of 2.4 eV on V, so the longitudinal modes and the highest frequency are less sure than the rest.", "The optical frequencies at Γ are without the shift of the longitudinal modes.", "On a superlattice under 10 Å across the displacements may be off by 5% or more, since it has few of the long waves on which they rest.", "The sums over the modes are given whether or not the crystal survives to each temperature, and leave out anharmonicity, thermal expansion and the spins' part.", "An instability between the calculated wavevectors could be missed, as could a weak one to a uniform strain.", "The Debye temperature is that of a Debye spectrum with the same mean frequency, and can lie far from the usual one, which rests on the sound waves.", "The dispersion's lines are in the reciprocal axes of the conventional cell, and run from Γ up to the wave that doubles the primitive cell. A point with * is interpolated, which is least sure for the lowest branches, and can make a real mode imaginary. At ζ = 0 the longitudinal modes have their shift for that direction. On a superlattice under 10 Å across, a low mode with * can be off by half or more, as one was in our test of HfVGe. The moments make some equivalent directions unlike. Each line is only one of those, and its indices don't say which.", "Wavevectors q are in the reciprocal axes of the conventional cell. After ≡ comes the shortest equivalent one.", "The remaining notes are on the crystal's structure and ground state.", "In our tests on oxides, the gap in r²SCAN with a U missed measured ones by 0.5 eV on average, and was about as often too wide as too narrow.", "r²SCAN+U can choose the wrong magnetic order, or give one to a crystal that really has none.", "With a U, an order of the d orbitals can distort a crystal far more than it really does."], "caution": "Some of these results are doubtful; see the notes after them.", "values": {"has_imaginary_modes": false, "highest_frequency_cm-1": 952, "optical_frequencies_at_gamma_cm-1": [163, 176, 193, 199, 217, 227, 240, 244, 250, 296, 311, 330, 355, 369, 372, 375, 386, 397, 398, 412, 422, 427, 428, 431, 435, 649, 675, 714, 727, 829, 894, 898, 899], "highest_longitudinal_frequency_at_gamma_cm-1": 944, "frequencies_at_zone_boundary_cm-1": {"q = (1/2, 1/2, 0)": [87, 108, 147, 148, 178, 193, 209, 231, 232, 238, 259, 273, 288, 296, 313, 331, 348, 358, 361, 363, 373, 392, 414, 425, 428, 444, 464, 478, 697, 698, 709, 810, 847, 873, 898, 927], "q = (1, 0, 0) ≡ (0, 1, 0)": [102, 117, 155, 160, 184, 192, 192, 207, 217, 225, 250, 262, 277, 290, 302, 320, 323, 352, 379, 382, 384, 390, 421, 425, 436, 439, 455, 520, 662, 689, 763, 802, 856, 860, 890, 952], "q = (0, 0, 1/2)": [110, 110, 112, 112, 137, 137, 211, 211, 256, 256, 279, 279, 287, 287, 322, 322, 366, 366, 373, 373, 398, 399, 420, 420, 423, 423, 479, 479, 663, 663, 716, 716, 892, 892, 916, 916], "q = (1, 0, 1/2) ≡ (0, 1, 1/2)": [118, 118, 151, 151, 188, 188, 220, 220, 237, 237, 253, 253, 277, 277, 303, 303, 345, 345, 355, 355, 396, 396, 421, 421, 436, 436, 483, 483, 675, 675, 781, 781, 867, 867, 918, 918], "q = (1/2, 1/2, 1/2)": [125, 128, 138, 139, 191, 199, 214, 217, 243, 250, 253, 269, 284, 297, 323, 331, 342, 345, 359, 368, 375, 394, 412, 418, 432, 436, 456, 478, 685, 691, 744, 761, 869, 871, 912, 914]}, "dispersion_cm-1": {"(ζ, 0, 0)": {"ζ = 0": [0, 0, 0, 163, 176, 193, 208, 217, 227, 240, 244, 250, 296, 311, 337, 369, 372, 375, 386, 392, 397, 398, 412, 422, 428, 431, 435, 448, 675, 714, 727, 825, 829, 894, 898, 899], "ζ = 1/2*": [106, 120, 140, 172, 179, 183, 186, 219, 233, 247, 262, 273, 288, 303, 314, 333, 335, 346, 365, 367, 377, 383, 426, 431, 433, 438, 450, 483, 679, 705, 731, 825, 841, 875, 887, 924], "ζ = 1": [102, 117, 155, 160, 184, 192, 192, 207, 217, 225, 250, 262, 277, 290, 302, 320, 323, 352, 379, 382, 384, 390, 421, 425, 436, 439, 455, 520, 662, 689, 763, 802, 856, 860, 890, 952]}, "(0, ζ, 0)": {"ζ = 0": [0, 0, 0, 163, 176, 193, 199, 217, 227, 242, 244, 250, 296, 330, 331, 355, 372, 372, 375, 386, 398, 399, 412, 423, 427, 428, 435, 475, 649, 675, 727, 777, 829, 894, 898, 944], "ζ = 1/2*": [75, 81, 112, 159, 175, 190, 204, 209, 214, 229, 243, 262, 290, 301, 315, 345, 351, 357, 375, 381, 391, 397, 419, 422, 425, 436, 464, 487, 657, 683, 748, 789, 840, 882, 889, 950], "ζ = 1": [102, 117, 155, 160, 184, 192, 192, 207, 217, 225, 250, 262, 277, 290, 302, 320, 323, 352, 379, 382, 384, 390, 421, 425, 436, 439, 455, 520, 662, 689, 763, 802, 856, 860, 890, 952]}, "(0, 0, ζ)": {"ζ = 0": [0, 0, 0, 163, 178, 193, 208, 217, 231, 240, 244, 250, 296, 311, 332, 355, 369, 372, 375, 396, 397, 398, 412, 422, 428, 431, 435, 486, 650, 675, 714, 727, 894, 898, 899, 910], "ζ = 1/4*": [54, 57, 83, 157, 159, 168, 208, 212, 235, 243, 262, 279, 282, 305, 340, 341, 353, 369, 378, 387, 395, 400, 413, 417, 427, 428, 460, 486, 654, 672, 713, 723, 891, 894, 910, 914], "ζ = 1/2": [110, 110, 112, 112, 137, 137, 211, 211, 256, 256, 279, 279, 287, 287, 322, 322, 366, 366, 373, 373, 398, 399, 420, 420, 423, 423, 479, 479, 663, 663, 716, 716, 892, 892, 916, 916]}}, "density_of_states": {"bin_width_cm-1": 50, "percent_of_modes": [0, 2, 7, 8, 11, 10, 9, 14, 12, 5, 0, 0, 0, 5, 3, 3, 1, 6, 4, 0]}, "mean_frequency_cm-1": 411, "mean_frequency_by_element_cm-1": {"V": 343, "O": 446}, "debye_temperature_of_the_mean_frequency_K": 789, "widest_gap_cm-1": 129, "branch_groups": [{"branches": 28, "range_cm-1": [0, 520], "kinetic_energy_percent": {"O": 64, "V": 36}}, {"branches": 8, "range_cm-1": [649, 952], "kinetic_energy_percent": {"O": 76, "V": 24}}], "zero_point_energy_meV_per_atom": 76.5, "vibrational_free_energy_meV_per_atom": {"50 K": 76, "100 K": 76, "200 K": 69, "298 K": 55, "600 K": -20, "1000 K": -174}, "vibrational_entropy_J_per_K_mol_atoms": {"50 K": 0.6, "100 K": 3.1, "200 K": 10.0, "298 K": 16.4, "600 K": 30.7, "1000 K": 42.7}, "isochoric_heat_capacity_J_per_K_mol_atoms": {"50 K": 1.6, "100 K": 6.3, "200 K": 13.9, "298 K": 18.0, "600 K": 22.6, "1000 K": 24.0}, "isochoric_specific_heat_at_298_K_J_per_g_K": 0.649, "mean_on_site_force_constant_N_per_m": {"V": 505, "O": 239}, "rms_displacement_along_one_axis_at_298_K_Å": {"V": 0.065, "O": 0.083}, "rms_displacement_along_one_axis_at_0_K_Å": {"V": 0.038, "O": 0.057}, "rms_displacement_by_axis_at_298_K_Å": {"V": {"a": 0.063, "b": 0.067, "c": 0.066}, "O": {"a": 0.084, "b": 0.083, "c": 0.082}}}, "measured": ["Measured on VO2 (P21/c): Debye temperature 750 K.", "Measured on VO2 (semiconducting (low-temperature), P21/c): Debye temperature 750 K (150 to 300 K, calorimetric, heat capacity).", "Measured on V2O4 (P21/c): heat capacity 28.3 cal/(mol K) (298 K).", "Measured on V2O4 (P21/c): heat capacity 118 J/(mol K) (298 K).", "Measured on V2O4 (α, P21/c): heat capacity 27.96 cal/(mol K) (298 K).", "Measured on VO2 (low-temperature phase, P21/c): highest zone-centre phonon 710 cm⁻¹ (infrared-active, E perpendicular to a_m, infrared spectroscopy).", "Measured on VO2 (II): standard entropy 51.57 J/(mol K) (298 K).", "Measured on VO2 (alpha, monoclinic, P21/c): standard entropy 51.5 J/(mol K) (298 K).", "Measured on V2O4 (α, P21/c): standard entropy 24.5 cal/(mol K) (298 K)."], "structure": {"cell": {"a": 5.586, "b": 8.249, "c": 6.213, "beta": 91.24}, "sites": [["V", "4a", 0, 0, 0], ["V", "4e", 0, 0.3569, 0.25], ["O", "8f", 0.0005, 0.2366, 0.0352], ["O", "8f", 0.2347, 0.0234, 0.7461]], "relaxed_in": "r²SCAN+U (U = 1 eV on V)", "starting_structure": "a calculated one from the Open Quantum Materials Database"}, "ground_state": {"method": "r²SCAN+U", "program": "dft", "energy_above_hull_meV_per_atom": 22, "magnetic_order": "ferromagnetic", "kind_of_order_is_decided_in_this_method": false}, "notes_on_the_results": {"notes": ["The zone's boundary is listed only where a wave doubles the cell. The softest mode there has 63% of its kinetic energy on V and 37% on O, and moves the atoms mostly along b.", "The forces are those of its calculated ferromagnetic order at 0 K.", "Its d or f orbitals are ordered, and how its modes split depends on which of their states the search found.", "The remaining notes are on the crystal's structure and ground state.", "The crystal's relaxation began in space group Cmcm with 12 atoms in the primitive cell, and didn't keep that symmetry.", "The crystal lies 22 meV per atom above another structure of this formula, one from our own calculations in space group P2_1/c.", "Another structure of this formula, a measured one (COD 3000344) in space group P2_1/c, lies 13 meV per atom below the crystal.", "The magnetic order is undecided, since the lowest states are too close to rank with confidence."]}, "run_times": {"this_property": ["r²SCAN+U single point, 178 runs (spin-polarised): from 2.0 min (24 atoms, 240 k-points) to 7.1 min (48 atoms, 120 k-points) on 16 vCPUs, summing to 13 h.", "PBEsol+U single point, 5 runs (spin-polarised): from 14 s (24 atoms, 24 k-points, light settings) to 32 s (24 atoms, 36 k-points) on 4 vCPUs (AMD EPYC), summing to 1.8 min.", "PBEsol+U single point (24 atoms, 192 k-points, spin-polarised): 35 s on 16 vCPUs (AMD EPYC).", "PBEsol+U search for the lowest filling of the orbitals, 2 runs (24 atoms, 12 k-points, spin-polarised, light settings): 13 s to 3.3 min each on 4 vCPUs (AMD EPYC).", "PBEsol+U relaxation, 2 runs (24 atoms, spin-polarised): 35 s (140 k-points, 2 steps) and 52 s (72 k-points, 8 steps) on 16 vCPUs (AMD EPYC).", "PBEsol+U single point with band energies, 2 runs (12 atoms, 294 k-points, spin-polarised): 11 s (bands at 15 k-points) and 17 s (bands at 277 k-points) on 16 vCPUs (AMD EPYC).", "PBEsol+U DFPT permittivity and Born charges with their ground state (12 atoms, 180 k-points, further k-points of its own for the field's response, spin-polarised): 1.8 min on 16 vCPUs (AMD EPYC).", "phonopy, phonon spectrum and thermal properties from given force constants (12 atoms): 16 s on 4 vCPUs (Intel Xeon).", "phonopy, phonon density of states from given force constants (12 atoms): 7 s on 4 vCPUs (Intel Xeon).", "phonopy, phonon dispersion from given force constants (12 atoms): 1 s on 4 vCPUs (Intel Xeon).", "Together these used 212 vCPU-hours."]}}